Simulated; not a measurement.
{"formula": "ZnAlCrS4", "space_group": "Imma", "property": "Bader charges", "method": {"name": "r²SCAN, with Bader's analysis of the density", "program": "our DFT code", "known_error": "In our tests on over 100 crystals, our DFT code's and VASP's mean charges of an element differed by 0.01 e in the median, and by about 0.3 e at most, in perchlorates, where our DFT code's match a calculation with all the electrons."}, "notes": ["Sites are numbered by element in the order of the structure's list, and are given only where an element's atoms differ by 0.05 e or more.", "A Bader charge is not an oxidation state: in a salt it's usually smaller, and in an alloy it also counts how the atoms share the space.", "Our own script averages the atoms' charges, and gives any maximum of the density on a bond between two like atoms of a non-metal or metalloid to those atoms.", "The remaining notes are on the crystal's structure and ground state.", "r²SCAN can choose the wrong magnetic order, or give one to a crystal that really has none."], "caution": "The crystal's structure or ground state is in some doubt; see the notes after the results.", "values": {"mean_charges_e": {"Zn": 0.98, "Al": 2.37, "Cr": 1.43, "S": -1.2}, "charges_of_unlike_sites_e": {"S1": -1.28, "S2": -1.12}, "mean_basin_volumes_Å3": {"Zn": 13.3, "Al": 4.5, "Cr": 9.6, "S": 24.4}}, "structure": {"cell": {"a": 7.068, "b": 7.078, "c": 10.013}, "sites": [["Zn", "4e", 0, 0.25, 0.6262], ["Al", "4c", 0.25, 0.25, 0.25], ["Cr", "4a", 0, 0, 0], ["S", "8h", 0, 0.0191, 0.2406], ["S", "8i", 0.2317, 0.25, 0.0099]], "relaxed_in": "r²SCAN", "starting_structure": "a calculated one from the Materials Project"}, "ground_state": {"method": "r²SCAN", "program": "our DFT code", "energy_above_hull_meV_per_atom": 0, "magnetic_order": "antiferromagnetic"}, "notes_on_the_results": {"notes": ["The remaining notes are on the crystal's structure and ground state.", "Without a U, the gap in r²SCAN of a compound with moments on an open d shell can be several times too narrow."]}, "run_times": {"this_property": ["Our DFT code, r²SCAN single point with Bader charges (28 atoms, 72 k-points, spin-polarised): 46 s on 16 vCPUs (AMD EPYC)."]}}